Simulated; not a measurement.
{"step": "Si2H6* → SiH3SiH2* + H*", "face": "Mo₅Si₃(110)", "about": "Part of a network of reactions for the thermal atomic layer deposition of Mo5Si3 on itself. The slab was cut from the crystal at rev-vdW-DF2's lattice (a = 9.661, c = 4.905 Å), and is 6.8 Å thick, with its lowest 39% of atoms held and Si outermost. In rev-vdW-DF2 it had the lowest surface energy of 18 endings of 3 low-index faces that aren't polar, each in its smallest cell, at chemical potentials midway between those of the film's equilibria with its two neighbouring solids. In rev-vdW-DF2's tests of this slab with Cl, CO and an adatom, a finer k-mesh than the energies' moved an energy of adsorption by up to 0.01 eV (0.7%), a wider cell (where the site was the same) by 0.010 eV (0.5%), and more held layers by 0.11 eV (5.8%), where the percentages are of those energies' mean size.", "method": "Plane-wave PAW DFT in our DFT code. rev-vdW-DF2 made the structures and vibrations, from starts that learned potentials proposed, and r²SCAN+rVV10, optB88-vdW and RPBE are single points on those structures. optB88-vdW is close kin to rev-vdW-DF2, so their agreement shows little, and RPBE has no dispersion, so it binds large fragments too weakly. A star marks what is adsorbed. Each fragment is alone in its cell on a clean face, where a film that grows is crowded and rough. Energies are electronic, with no zero-point energy unless they say so. The slab is Mo30Si24, with its lowest 21 atoms held, in a cell of 1.01 nm² by 25 Å, with a dipole correction. Its k-mesh is 2×2 shifted for structures and 3×3 for energies, which are extrapolated from a Gaussian smearing of 0.2 eV. Each energy had a search for lower electronic states. rev-vdW-DF2's also tested for a magnet, and the other methods have spin only where it found one. Wavenumbers are with the slab held still, so by the reduced mass the stretch of a bond to one of its atoms is too low, by up to about half where that atom is much the lighter. Reactants and products are each at their lowest found, and apart, from runs that aren't among those timed here. For a metal complex that any cycle doses, a whole silane, H2, O2, O3 and N2O, that is only among the forms in which it lands from the gas. Free molecules and solids were relaxed in rev-vdW-DF2 too, in cells and meshes of their own, and each method has one cutoff for them and the slab. Atoms count as bonded within 1.22 times the sum of their covalent radii plus 0.1 Å, and hollows of different stacking aren't told apart.", "search": "The learned potential PET-MAD began 18 scans and 40 guesses with the bonds half made, and refined the lowest, which it also tried at 24 other places. Another learned potential climbed from 32 copies of the lowest tops. DFT tried 2 of the lowest paths, and a lower one may exist. Moves between sites and conformers are taken to be faster than the step. One calculator jumped between all these structures, which is the likely cause of any warning on its trajectory's energy.", "known_errors": ["Against 15 barriers of small molecules on Ru, Rh, Ir and NiAl, derived from measurements (three are those of functionals that match molecular beams, one of them RPBE), the mean absolute error was 0.41 eV (46% of the mean size) in rev-vdW-DF2, 0.50 (55%) in r²SCAN+rVV10, 0.35 (39%) in optB88-vdW and 0.16 (18%) in RPBE. On average rev-vdW-DF2 put the 7 from the gas 0.56 eV (77%) too low, the 5 splittings on the surface 0.29 eV (31%) too low and the 3 recombinations 0.28 eV (22%) too high. In rev-vdW-DF2, 29 differences between them of over 0.2 eV (0.87 on average) were 58% off, and 86% had the right sign. So rev-vdW-DF2 missed our pass mark (0.2 eV and 25%, with differences under 50% off and 85% right in sign). RPBE met it. Trends between faces are barely tested. No measured case had a halogen, a precursor or a large ligand, or was on Mo or a silicide.", "A random 162 steps were searched again on PET-MAD alone, about three times as hard and from another seed. In rev-vdW-DF2 its top was over 0.1 eV lower (about 14% of a typical barrier) in 24, and that much higher in 11. Only 10 of the lower ones were converged saddles that lead to the products, and those were at most 0.5 eV lower.", "As a test of the program alone, VASP made r²SCAN+rVV10 single points on the same structures for 1099 steps of smaller fragments without spin. Its barriers differed from our DFT code's by a mean 0.004 eV (0.6% of their mean size), and by at most 0.03."], "outcome": "On the lowest proposed path DFT found no saddle, and its start relaxed straight to the products. The top is no stationary point: DFT relaxed it with its reacting coordinates held where PET-MAD's path was highest, and with springs on any other bond within the adsorbate that was about to part.", "top_above_the_free_molecule_eV": {"rev-vdW-DF2": -1.33, "r²SCAN+rVV10": -1.44, "optB88-vdW": -1.25, "RPBE": -0.44, "range": "1.00 eV, 90% of their mean size (0.19 eV without RPBE)", "signs": "agree"}, "rates": {"about": "By transition-state theory, at kT/h over the highest in free energy of the top and the two sides, with no tunnelling, diffusion or count of equivalent paths. Where two fragments meet, a constant is per site, and is to be multiplied by both coverages. The adsorbate's atoms vibrate harmonically on a rigid slab, with imaginary modes and those under 50 cm⁻¹ raised to that, which understates the entropy of what is loosely bound.", "°C": [200, 300, 400], "backward": {"rev-vdW-DF2_zero_point_change_to_the_top_eV": -0.01, "rev-vdW-DF2_prefactor_over_the_top_at_300_°C_per_s": "1.8e+13", "log10_rate_constant_per_s": {"rev-vdW-DF2": [6.0, 7.3, 8.2], "r²SCAN+rVV10": [4.8, 6.3, 7.4], "optB88-vdW": [7.1, 8.2, 9.0], "RPBE": [7.1, 8.2, 9.0], "range": [2.3, 1.9, 1.6], "range_without_RPBE": [2.3, 1.9, 1.6]}}}, "in_rev-vdW-DF2": {"apart": {"H*": "H to 2 Mo", "SiH3SiH2*": "Si to 1 Mo and 1 Si; Si to 2 Mo; H to 1 Mo"}, "along_the_path": {"top": {"eV_against_the_top_on_the_structures_mesh": 0.0, "parting_Si5–H6_Å": 2.18, "bonded": "Si to 2 Mo; H to 1 Mo and 1 Si; H to 1 Mo"}, "after": {"eV_against_the_top_on_the_structures_mesh": 0.0, "parting_Si5–H6_Å": 2.2, "bonded": "Si to 2 Mo; H to 1 Mo and 1 Si; H to 1 Mo"}}, "at_the_top": {"bonds_to_the_slab_Å": {"Si5–Mo(s)": [2.49, 2.7], "H6–Si(s)": [1.75], "H6–Mo(s)": [1.82], "H8–Mo(s)": [1.84]}, "own_bonds_Å": {"Si1–H2": 1.5, "Si1–H3": 1.5, "Si1–H4": 1.5, "Si1–Si5": 2.36, "Si5–H7": 1.51, "Si5–H8": 1.63}, "bader_charge_e": -0.56, "bader_charges_e": {"Si1": 1.95, "H2": -0.65, "H3": -0.64, "H4": -0.65, "Si5": 1.05, "H6": -0.42, "H7": -0.64, "H8": -0.56}, "work_function_eV": {"clean": 4.92, "with_it": 4.78}, "d_band_centre_of_the_bonded_atoms_when_clean_eV": -0.32, "largest_move_of_a_slab_atom_Å": 0.22, "wavenumbers_cm-1": "51 67 107 117 207 265 319 434 481 494 568 656 717 784 844 900 911 1365 1448 1522 2066 2126 2138 2146", "structure_Å": "Si1 0.00 0.00 2.72; H2 -0.22 -1.45 2.42; H3 -0.30 0.24 4.16; H4 1.44 0.33 2.47; Si5 -1.41 1.33 1.37; H6 -1.02 3.36 0.66; H7 -2.29 2.13 2.30; H8 -2.53 0.20 1.02; Mo(s) -0.70 2.33 -0.80; Mo(s) -2.59 0.27 -0.81; Si(s) -0.15 4.73 0.02"}}, "notes": ["Si2H6* has no energy, as it relaxed to SiH3SiH2* + H*."], "doubts": ["Some of these results are doubtful; see the notes after them."], "notes_on_the_results": {"doubts": ["On PET-MAD the molecule broke as it landed in 34 of 40 tries, so it probably also has a faster way to split than this one."]}, "run_times": ["a search for a fragment's poses with the learned potential PET-MAD (62 atoms): 416 s on 16 vCPUs (Intel Xeon).", "a search for a step's saddles with the learned potential PET-MAD (62 atoms): 667 s on 16 vCPUs (AMD EPYC).", "rev-vdW-DF2 search for a saddle and its ends in our DFT code, with the learned potential PET-MAD choosing the steps, 2 runs (62 atoms): 293 to 368 s each on 16 vCPUs (AMD EPYC).", "rev-vdW-DF2 relaxation of a slab in our DFT code (54 atoms): 20 s on 16 vCPUs (AMD EPYC).", "rev-vdW-DF2 single point on a slab in our DFT code, with a search for lower electronic states, 3 runs (54 to 62 atoms): 17 to 155 s each on 16 vCPUs (AMD EPYC, Intel Xeon).", "r²SCAN+rVV10 single point on a slab in our DFT code, with a search for lower electronic states, 2 runs (54 to 62 atoms): 51 to 273 s each on 16 vCPUs (AMD EPYC, Intel Xeon).", "optB88-vdW single point on a slab in our DFT code, with a search for lower electronic states, 2 runs (54 to 62 atoms): 38 to 41 s each on 16 vCPUs (Intel Xeon).", "RPBE single point on a slab in our DFT code, with a search for lower electronic states, 2 runs (54 to 62 atoms): 41 to 56 s each on 16 vCPUs (Intel Xeon).", "searches for saddles and their ends with a learned potential, and not DFT (62 atoms): 10 s on one shared H100.", "rev-vdW-DF2 force constants of an adsorbate by finite differences in our DFT code, 2 runs (62 atoms): 228 to 505 s each on 16 vCPUs (AMD EPYC, Intel Xeon)."]}